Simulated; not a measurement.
{"formula": "WCrRh6", "space_group": "P4/mmm", "property": "magnetic ground state among collinear orders", "method": {"name": "r²SCAN", "program": "dft", "known_error": "On metals of V to Ni other than oxides and halides in our tests, it told rightly whether a magnet has a net moment or is an antiferromagnet in 82 of 96, made strong magnets' net moments 14% too large on average, and gave moments to 13 of 22 that have no magnetic order. Its competing phases and elements may have used any of our builds. Put on one zero, their energies agreed within 0.13 meV per atom in nine of ten, but about one magnetic run in fifty ended in another state."}, "notes": ["The moments are spins alone, and a site's is that within a sphere whose radius is about 0.4 of its atom's shortest bond.", "A label such as Rh1 counts that element's sites, in the structure's order.", "The values with spin–orbit coupling rest on a further run, with no atom moved and the spins started along c. All the others leave it out.", "The polarisation is averaged over about 0.1 eV.", "Moments that are too large can reverse the polarisation's sign, as they do in iron.", "r²SCAN puts the magnetic metals Cr, Fe and Co too low in energy beside many of their compounds, so one that has been made can seem unstable, most of all where that element is among its competing phases.", "In our tests r²SCAN made most magnetic metals' net moments too large, a few by over half. A weak moment can be several times too large, and even a large one may not be real."], "caution": "Some of these results are doubtful; see the notes after them.", "values": {"magnetic_order": "ferromagnetic", "kind_of_order_is_decided_in_this_method": true, "net_moment_μB_per_formula_unit": 2.16, "magnetisation_T": 0.23, "site_moments_μB": {"W": 0.08, "Cr": 2.83, "Rh1": -0.16, "Rh2": -0.14}, "spin_polarisation_at_fermi_level_percent": 37, "with_spin_orbit": {"sizes_of_spin_moments_μB": {"Cr": 2.81, "Rh": 0.16}, "net_spin_moment_μB_per_formula_unit": 2.0}, "without_it_on_the_same_k_points": {"sizes_of_spin_moments_μB": {"Cr": 2.81, "Rh": 0.16}, "net_spin_moment_μB_per_formula_unit": 2.0}, "list_of_orders": [{"order": "parallel spins", "energy_meV_per_magnetic_atom": 0}, {"order": "spins opposed in none of the Cr–Cr pairs at 3.81 Å and 1/4 at 5.39 Å", "energy_meV_per_magnetic_atom": 28}, {"order": "spins opposed in all of the Cr–Cr pairs at 3.81 Å and none at 5.39 Å", "energy_meV_per_magnetic_atom": 40}, {"order": "spins opposed in none of the Cr–Cr pairs at 3.81 Å and half at 5.39 Å", "energy_meV_per_magnetic_atom": 47}]}, "structure": {"cell": {"a": 5.39, "c": 3.813}, "sites": [["W", "1a", 0, 0, 0], ["Cr", "1c", 0.5, 0.5, 0], ["Rh", "2f", 0, 0.5, 0], ["Rh", "4k", 0.2487, 0.2487, 0.5]], "relaxed_in": "r²SCAN", "starting_structure": "a calculated one from the Alexandria database"}, "ground_state": {"method": "r²SCAN", "program": "dft", "energy_above_hull_meV_per_atom": 8}, "notes_on_the_results": {"notes": ["By their coarse meshes of k-points, the list's energies can be several meV off.", "This is the lowest state found from eight collinear starts. The list's distances and energies, per Cr, are from rougher runs with fewer k-points, on the structure relaxed from parallel spins. With the full k-points, and relaxed only where that promised a gain, the best other state of short period (spins opposed in all of the pairs at 3.81 Å and none at 5.39 Å) lies 45 meV per Cr higher. An order that turns over less often, as with two layers up and two down, or unevenly, as with one spin in four, lies closer to parallel spins, at +21 meV per Cr with the full k-points, but isn't counted as the best other state. The list leaves out further states, from +48 up.", "By our own fit to the orders' energies, the couplings compete. So a non-collinear order, which this search leaves out, may be lower."]}}